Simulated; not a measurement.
{"formula": "BaTi4O6", "space_group": "Pmm2", "property": "orbital make-up of the electronic states", "method": {"name": "r²SCAN+U (U = 1.4 eV on Ti), with Löwdin's projections of the states", "program": "our DFT code", "known_error": "In our tests on eleven compounds of Cr to Ni, VASP's U, which acts on other orbitals than our DFT code's, gave the d states 1 to 9 points more of the valence edge, in one made the lowest empty state another band's, and moved the d states' centre up by up to 0.4 eV and the anion's p down by up to 0.6 in the five where those were compared, while another choice of orbitals often changes a share by 10 to 60% of itself."}, "notes": ["Our DFT code projects the states on free atoms' orbitals, made orthogonal by Löwdin's method, and our own script averages over energy, so counts and shares are approximate.", "A shell's centre is the mean energy of the middle 80% of its filled states, over all its element's atoms, and its marks are the means around their 10% and 90% points. Its count includes its share of the bonds, so a formally empty shell has one too.", "What a shell has below the lowest energy that is counted, as in the 2s bands of N, O and F, is left out, so its count can be short.", "Energies are from the valence-band top, and states are counted down to −12 eV, or −17 for Ba 5p. A shell may have gaps between its marks, so its centre is a mean and needn't be a level. Weight in a distant band can pull a mark far out, and the centre too.", "The U lowers the filled states of the shell that it acts on and raises the empty ones, so these figures depend on its size.", "The shares of the highest filled and the lowest empty state are means over any states that are degenerate with them. Those within 0.3 eV can differ, since a flatter band nearby can outweigh that state.", "The rest of the states lies in shells that aren't named, such as most elements' outer s, or in no orbital, as between the atoms. Most metals' empty p shells aren't projected on, so their neighbours' counts and shares take in part of that weight.", "The empty d shell of Ba is projected on for the shares, and not for the counts.", "The d shell of Ba is wide enough to take in part of the neighbours' states, so its weight in the filled states can be too high.", "These states are calculated without spin–orbit coupling, which would split Ba 5p.", "The remaining notes are on the crystal's structure and ground state.", "r²SCAN+U can choose the wrong magnetic order, or give one to a crystal that really has none.", "A U can give moments to a compound with one d electron that really has none, as it does the metal SrVO₃, and VO₂, whose ions really pair.", "With a U, an order of the d orbitals can distort a crystal far more than it really does."], "caution": "The crystal's structure or ground state is in some doubt; see the notes after the results.", "values": {"filled_shells": {"Ba 5p": {"electrons_per_atom": 5.9, "centre_eV": -12.91, "lower_mark_eV": -13.2, "upper_mark_eV": -11.4}, "Ti 3d": {"electrons_per_atom": 2.3, "centre_eV": -3.25, "lower_mark_eV": -6.4, "upper_mark_eV": -0.4}, "O 2p": {"electrons_per_atom": 5.0, "centre_eV": -4.99, "lower_mark_eV": -6.5, "upper_mark_eV": -3.3}}, "shares_within_0.3_eV_of_the_valence_band_top_percent": {"Ti 3d": 87, "O 2p": 8, "the rest": 5}, "shares_within_0.3_eV_of_the_conduction_band_bottom_percent": {"Ti 3d": 91, "O 2p": 5, "Ba 5d": 2, "the rest": 3}, "shares_of_the_highest_filled_state_percent": {"Ti 3d": 87, "O 2p": 8, "the rest": 5}, "shares_of_the_lowest_empty_state_percent": {"Ti 3d": 91, "O 2p": 4, "Ba 5d": 2, "the rest": 3}}, "structure": {"cell": {"a": 4.059, "b": 8.228, "c": 4.019}, "sites": [["Ba", "1a", 0, 0, 0], ["Ti", "1b", 0, 0.5, 0.4968], ["Ti", "1d", 0.5, 0.5, 0.9975], ["Ti", "2h", 0.5, 0.2378, 0.498], ["O", "1b", 0, 0.5, 0.9982], ["O", "1c", 0.5, 0, 0.5068], ["O", "2g", 0, 0.2497, 0.5025], ["O", "2h", 0.5, 0.2496, 0.0051]], "relaxed_in": "r²SCAN+U (U = 1.4 eV on Ti)", "starting_structure": "a calculated one from the Alexandria database"}, "ground_state": {"method": "r²SCAN+U", "program": "our DFT code", "energy_above_hull_meV_per_atom": 62, "magnetic_order": "antiferromagnetic"}, "notes_on_the_results": {"notes": ["The highest energy at which Ba 5p holds most of the states is −12.70 eV, and the next band begins 5.40 eV above that.", "The remaining notes are on the crystal's structure and ground state.", "The crystal's structure is within 0.1 Å of space group P4/mmm.", "The crystal's relaxation began in space group P4/mmm with 11 atoms in the primitive cell, and didn't keep that symmetry.", "The lowest calculated mixture of competing phases rests on the fitted energy of Ti, with which that metal's compounds are usually off by 0.1 eV for each of its atoms, and seldom by over 0.3. Alloys and other metal-rich compounds of Ti are left out in r²SCAN+U, and one of them might lower the mixture.", "Against the structure on which the magnetic orders were first compared, the lowest one's relaxation strains the crystal by up to 1.2%.", "The electrons with a U may settle in several states, and this is the lowest that a search found in this cell."]}, "run_times": {"this_property": ["Our DFT code, r²SCAN+U single point with density of states, 2 runs (22 atoms, 112 k-points, 896-point k-mesh for the density of states, spin-polarised): 85 s to 1.8 min each on 16 vCPUs (AMD EPYC).", "Of these, the runs added for the analysis of the shells (methods run: r²SCAN+U) used 23 vCPU-minutes.", "Of these, the runs added for the analysis of the band edges (methods run: r²SCAN+U) used 29 vCPU-minutes.", "A calculation may also rest on runs that weren't added for it."]}}